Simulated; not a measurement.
{"material": "Pm-3m HoTl(110) on P-3m1 Ag₂F(01-11)", "family": "joints between two conductors", "design": {"substrate": "Ag2F", "film": "HoTl", "fit": 1}, "method": "One abrupt interface between two stoichiometric slabs in vacuum, at 0 K, with the film strained to the substrate. Indices are on the axes of each space group's standard setting. Each crystal was relaxed beforehand in r²SCAN+rVV10 in VASP. The learned potential PET-MAD ranked its faces and endings, and with D3 chose the arrangement, and but for magnetic metals and some other magnets set the film's thinning and inner displacements and each slab's far face, which DFT holds as they are. r²SCAN+rVV10 in our DFT code (PAW, 480 eV, dipole correction) relaxed up to 6 Å on each side of the interface, and the same atoms of each slab alone, for up to three pairs of endings. The values are those of the pair with the highest work of separation less the cost of its two cuts, which is the potential's less what the bare slabs gain in DFT.", "check_against_measurements": {"summary": "The works were compared with published values for 30 pairs. The 6 pairs of solid elements, whose values rest on estimated surface energies, were 0.27 J/m² off (root mean square), but the 24 of a metal on a carbide, nitride or boride, mostly measured as liquid drops and then raised by 28% (the median by which the solid metals' calculated surface energies exceed their liquids' measured surface tensions), were 1.3 J/m² too high on average, and their differences hardly beat predicting none (1.15 against 1.26 J/m²). The work functions of 41 faces, nearly all of elements, were 0.31 eV off, and 0.11 eV too low on average. Works between other compounds, and the distance, are unchecked. About a fifth of the library was added after this comparison: most of its magnets, ordered alloys and semimetals, every crystal of over 24 atoms, and those with Pr, Nd or a noble gas.", "properties": {"work of separation": {"bar": "missed, with an error in a change of 1.18 J/m², against a bar of 0.45 and 1.44 for predicting no change", "least_change_taken_as_resolved": "1.45 J/m²"}, "contact potential": {"bar": "missed, with an error in a change of 0.41 eV, against a bar of 0.30 and 0.82 for predicting no change", "least_change_taken_as_resolved": "0.45 eV"}}}, "known_limit": "Where our DFT code holds a lanthanide's 4f shell in the core, it uses pslibrary's PAW files with an added f projector. That projector was set by agreement with VASP, so a repeat in VASP isn't wholly independent.", "warnings": ["The 4f electrons of Ho are held in the core, as for a trivalent atom, by pslibrary's PAW files with an added f projector that was set by agreement with VASP.", "Nothing tests how far the two crystals would react in time, or whether this interface could be grown. Other faces, endings or oxygen contents can give very different values."], "caution": "Some of these results are doubtful; see the notes after them.", "substrate": {"formula": "Ag2F", "space_group": "P-3m1", "lattice_lengths_A": [2.97, 2.97, 5.714], "face": "(01-11)", "cells_in_the_ending": 1, "outer_planes_before_relaxing": "Ag₂F, Ag₂F at 2.4 Å", "on_the_relaxed_bare_face": "each element's outermost atom lies at a depth of 0.0 Å for F and 0.1 Å for Ag", "bare_work_function_eV": 4.71}, "film": {"formula": "HoTl", "space_group": "Pm-3m", "lattice_lengths_A": [3.731, 3.731, 3.731], "face": "(110)", "cells_in_the_ending": 1, "outer_planes_before_relaxing": "HoTl, HoTl at 2.6 Å", "on_the_relaxed_bare_face": "each element's outermost atom lies at a depth of 0.0 Å for Tl and 0.2 Å for Ho", "note": "The lattice lengths are the unstrained crystal's, and the bare levels the strained film's.", "bare_work_function_eV": 3.92}, "fit": "6 cells of HoTl(110) on 6 of Ag₂F(01-11), with [1-12] along [2-1-10], in 111.7 Å² and 150 atoms; the film is strained by −2.5% and −3.0% in the plane and +3.0% along its normal", "values": {"work_of_separation_J_per_m2": 2.59, "shortest_distance_across_A": 2.11, "contact_potential_eV": -0.79}, "standard_errors": {}, "definitions": {"work_of_separation_J_per_m2": "The energy to part the interface into two relaxed slabs, with the film still strained.", "shortest_distance_across_A": "The shortest distance between an atom of the substrate and one of the film.", "contact_potential_eV": "The film's work function less the substrate's, on the bare faces that join."}, "search": ["the learned potential PET-MAD, with D3's dispersion, relaxed 32 placings, and has a work of separation of 2.59 J/m² for this one", "Ag₂F ends, before relaxing and in one cell of its face, in Ag₂F, Ag₂F at 2.4 Å", "HoTl ends, before relaxing and in one cell of its face, in HoTl, HoTl at 2.6 Å", "the potential has no spin, and was given Y in place of Ho"], "other_endings": [], "bonding": "shortest distance across 2.11 Å (Ho–F, the film's atom first); contacts within 1.17 times their covalent radii and 0.7 Å of both atoms' shortest: Ho–F 9.0 per nm² at 2.11–2.25 Å, Ho–Ag 0.9 per nm² at 2.87 Å, Tl–Ag 7.2 per nm² at 2.90–3.36 Å", "structure": {"cell_A": [[8.909, 0.0, 0.0], [0.0, 12.532, 0.0], [0.0, 0.0, 38.4]], "symbols": "Ag F Ag Ag F Ag Ag F Ag Ag F Ag Ag F Ag Ag F Ag Ag F Ag Ag F Ag Ag F Ag Ag F Ag Ag F Ag Ag F Ag Ag F Ag Ag F Ag Ag F Ag Ag F Ag Ag F Ag Ag F Ag Ag F Ag Ag F Ag Ag F Ag Ag F Ag Ag F Ag Ag F Ag Ag F Ag Ag F Ag Ag F Ag Ag F Ag Ag F Ag Ag F Ag Ho Tl Ho Tl Ho Tl Ho Tl Ho Tl Ho Tl Ho Tl Ho Tl Ho Tl Ho Tl Ho Tl Ho Tl Ho Tl Ho Tl Ho Tl Ho Tl Ho Tl Ho Tl Ho Tl Ho Tl Ho Tl Ho Tl Ho Tl Ho Tl Ho Tl Ho Tl Ho Tl Ho Tl Ho Tl Ho Tl", "substrate_atoms": 90, "positions_from_the_learned_potential_A": [[1.49, 6.08, 7.46], [2.97, 4.15, 7.31], [1.48, 2.23, 7.54], [2.97, 5.1, 9.77], [1.49, 3.2, 9.86], [2.96, 1.24, 9.89], [1.48, 4.06, 12.12], [2.97, 2.11, 12.18], [1.48, 0.16, 12.25], [3.09, 3.14, 14.47], [1.54, 0.99, 14.48], [1.56, 5.46, 14.65], [1.25, 2.21, 16.31], [8.91, 0.28, 18.33], [2.89, 4.29, 17.16], [2.97, 12.35, 7.46], [4.46, 10.41, 7.31], [2.96, 8.5, 7.54], [4.46, 11.37, 9.77], [2.97, 9.47, 9.86], [4.45, 7.5, 9.89], [2.97, 10.33, 12.12], [4.45, 8.38, 12.18], [2.97, 6.43, 12.25], [4.46, 9.21, 14.34], [2.96, 7.44, 15.21], [3.05, 11.71, 14.58], [3.22, 8.26, 17.39], [0.66, 6.64, 18.78], [4.55, 10.61, 16.55], [4.46, 6.08, 7.46], [5.94, 4.15, 7.31], [4.45, 2.23, 7.54], [5.94, 5.1, 9.77], [4.46, 3.2, 9.86], [5.93, 1.24, 9.89], [4.45, 4.06, 12.12], [5.94, 2.11, 12.18], [4.45, 0.16, 12.25], [5.97, 2.97, 14.41], [4.48, 1.15, 15.09], [4.39, 5.58, 14.55], [4.53, 1.98, 17.37], [2.47, 0.51, 17.41], [5.7, 4.38, 16.64], [5.94, 12.35, 7.46], [7.43, 10.41, 7.31], [5.93, 8.5, 7.54], [7.42, 11.37, 9.77], [5.94, 9.47, 9.86], [7.42, 7.5, 9.89], [5.94, 10.33, 12.12], [7.42, 8.38, 12.18], [5.94, 6.43, 12.25], [7.45, 9.31, 14.47], [5.94, 7.47, 15.08], [6.03, 11.77, 14.54], [6.03, 8.44, 17.36], [5.59, 5.57, 18.76], [7.56, 10.68, 16.87], [7.42, 6.08, 7.46], [0.0, 4.15, 7.31], [7.42, 2.23, 7.54], [0.0, 5.1, 9.77], [7.43, 3.2, 9.86], [8.9, 1.24, 9.89], [7.42, 4.06, 12.12], [0.0, 2.11, 12.18], [7.42, 0.16, 12.25], [8.78, 3.24, 14.32], [7.52, 1.01, 15.27], [7.29, 5.53, 14.6], [7.36, 2.27, 17.19], [5.71, 12.03, 18.5], [0.04, 4.51, 16.89], [0.0, 12.35, 7.46], [1.49, 10.41, 7.31], [8.9, 8.5, 7.54], [1.49, 11.37, 9.77], [0.0, 9.47, 9.86], [1.48, 7.5, 9.89], [0.0, 10.33, 12.12], [1.48, 8.38, 12.18], [8.91, 6.43, 12.25], [1.55, 9.36, 14.56], [0.02, 7.28, 14.78], [0.04, 11.66, 14.64], [0.18, 8.41, 16.85], [7.52, 6.38, 17.34], [1.74, 10.61, 17.21], [7.43, 12.43, 31.0], [1.49, 11.38, 31.09], [0.0, 10.35, 28.2], [0.01, 0.96, 28.23], [7.43, 12.45, 25.46], [1.49, 11.4, 25.46], [8.81, 10.41, 22.75], [0.13, 1.04, 22.47], [7.35, 0.13, 19.8], [1.66, 11.29, 20.32], [7.43, 6.16, 31.0], [1.49, 5.12, 31.09], [0.0, 4.09, 28.2], [0.01, 7.22, 28.23], [7.43, 6.18, 25.46], [1.49, 5.14, 25.46], [0.07, 4.16, 22.59], [0.05, 7.25, 22.64], [7.52, 6.32, 19.49], [1.95, 4.69, 20.02], [1.49, 1.99, 31.0], [4.46, 0.94, 31.09], [2.97, 12.44, 28.2], [2.98, 3.05, 28.23], [1.49, 2.01, 25.46], [4.46, 0.96, 25.46], [2.94, 12.4, 22.96], [3.01, 2.98, 22.64], [1.72, 1.63, 19.07], [4.31, 0.99, 20.5], [1.49, 8.25, 31.0], [4.46, 7.2, 31.09], [2.97, 6.18, 28.2], [2.98, 9.31, 28.23], [1.49, 8.27, 25.46], [4.46, 7.23, 25.46], [3.01, 6.13, 22.69], [2.99, 9.3, 22.64], [1.45, 8.28, 19.93], [4.32, 7.39, 20.09], [4.46, 4.07, 31.0], [7.43, 3.03, 31.09], [5.94, 2.0, 28.2], [5.95, 5.14, 28.23], [4.46, 4.09, 25.46], [7.43, 3.05, 25.46], [6.08, 1.98, 22.83], [5.99, 5.13, 22.66], [4.87, 3.84, 19.82], [7.94, 3.21, 19.84], [4.46, 10.34, 31.0], [7.43, 9.29, 31.09], [5.94, 8.27, 28.2], [5.95, 11.4, 28.23], [4.46, 10.36, 25.46], [7.43, 9.32, 25.46], [5.97, 8.24, 22.64], [5.85, 11.35, 22.53], [4.52, 10.4, 19.45], [7.53, 9.47, 19.82]], "relaxed_positions_A": [[1.49, 6.08, 7.46], [2.97, 4.15, 7.31], [1.48, 2.23, 7.54], [2.97, 5.1, 9.77], [1.49, 3.2, 9.86], [2.96, 1.24, 9.89], [1.48, 4.06, 12.12], [2.97, 2.11, 12.18], [1.48, 0.16, 12.25], [3.09, 3.14, 14.56], [1.59, 0.97, 14.45], [1.58, 5.44, 14.67], [1.08, 2.14, 16.26], [8.82, 0.32, 18.32], [2.72, 4.2, 17.23], [2.97, 12.35, 7.46], [4.46, 10.41, 7.31], [2.96, 8.5, 7.54], [4.46, 11.37, 9.77], [2.97, 9.47, 9.86], [4.45, 7.5, 9.89], [2.97, 10.33, 12.12], [4.45, 8.38, 12.18], [2.97, 6.43, 12.25], [4.46, 9.26, 14.35], [2.93, 7.43, 15.22], [3.1, 11.71, 14.59], [3.34, 8.23, 17.37], [0.7, 6.68, 18.7], [4.62, 10.64, 16.59], [4.46, 6.08, 7.46], [5.94, 4.15, 7.31], [4.45, 2.23, 7.54], [5.94, 5.1, 9.77], [4.46, 3.2, 9.86], [5.93, 1.24, 9.89], [4.45, 4.06, 12.12], [5.94, 2.11, 12.18], [4.45, 0.16, 12.25], [6.01, 2.94, 14.41], [4.49, 1.16, 15.02], [4.38, 5.6, 14.48], [4.42, 1.91, 17.34], [2.32, 0.48, 17.33], [5.46, 4.34, 16.59], [5.94, 12.35, 7.46], [7.43, 10.41, 7.31], [5.93, 8.5, 7.54], [7.42, 11.37, 9.77], [5.94, 9.47, 9.86], [7.42, 7.5, 9.89], [5.94, 10.33, 12.12], [7.42, 8.38, 12.18], [5.94, 6.43, 12.25], [7.47, 9.28, 14.49], [5.92, 7.5, 15.09], [6.06, 11.75, 14.55], [6.11, 8.48, 17.45], [5.72, 5.54, 18.71], [7.64, 10.67, 16.87], [7.42, 6.08, 7.46], [0.0, 4.15, 7.31], [7.42, 2.23, 7.54], [0.0, 5.1, 9.77], [7.43, 3.2, 9.86], [8.9, 1.24, 9.89], [7.42, 4.06, 12.12], [0.0, 2.11, 12.18], [7.42, 0.16, 12.25], [8.77, 3.3, 14.29], [7.6, 1.0, 15.36], [7.21, 5.51, 14.63], [7.2, 2.35, 17.28], [5.9, 11.96, 18.62], [-0.07, 4.48, 16.84], [0.0, 12.35, 7.46], [1.49, 10.41, 7.31], [8.9, 8.5, 7.54], [1.49, 11.37, 9.77], [0.0, 9.47, 9.86], [1.48, 7.5, 9.89], [0.0, 10.33, 12.12], [1.48, 8.38, 12.18], [8.91, 6.43, 12.25], [1.58, 9.39, 14.56], [-0.01, 7.22, 14.7], [0.02, 11.65, 14.61], [0.24, 8.41, 16.77], [7.58, 6.44, 17.31], [1.84, 10.56, 17.27], [7.48, 12.46, 30.89], [1.54, 11.41, 30.98], [0.05, 10.39, 28.09], [0.05, 0.99, 28.13], [7.48, 12.48, 25.35], [1.54, 11.44, 25.35], [8.88, 10.43, 22.66], [0.14, 1.08, 22.59], [7.45, 0.08, 19.91], [1.68, 11.29, 20.24], [7.48, 6.2, 30.89], [1.54, 5.15, 30.98], [0.05, 4.12, 28.09], [0.05, 7.26, 28.13], [7.48, 6.22, 25.35], [1.54, 5.17, 25.35], [0.1, 4.19, 22.62], [0.04, 7.27, 22.56], [7.6, 6.27, 19.42], [1.87, 4.67, 20.07], [1.54, 2.02, 30.89], [4.51, 0.97, 30.98], [3.02, 12.48, 28.09], [3.02, 3.08, 28.13], [1.54, 2.04, 25.35], [4.51, 0.99, 25.35], [2.99, 12.44, 22.79], [3.06, 3.02, 22.58], [1.63, 1.62, 18.96], [4.33, 1.02, 20.34], [1.54, 8.28, 30.89], [4.51, 7.24, 30.98], [3.02, 6.21, 28.09], [3.02, 9.35, 28.13], [1.54, 8.3, 25.35], [4.51, 7.26, 25.35], [3.02, 6.16, 22.63], [2.98, 9.32, 22.59], [1.54, 8.31, 19.75], [4.39, 7.37, 20.11], [4.51, 4.11, 30.89], [7.48, 3.06, 30.98], [5.99, 2.03, 28.09], [5.99, 5.17, 28.13], [4.51, 4.13, 25.35], [7.48, 3.08, 25.35], [6.06, 2.07, 22.68], [6.01, 5.21, 22.57], [4.79, 3.87, 19.61], [7.85, 3.16, 19.99], [4.51, 10.37, 30.89], [7.48, 9.33, 30.98], [5.99, 8.3, 28.09], [5.99, 11.44, 28.13], [4.51, 10.39, 25.35], [7.48, 9.35, 25.35], [5.98, 8.3, 22.61], [5.91, 11.42, 22.61], [4.58, 10.41, 19.45], [7.55, 9.38, 19.95]], "largest_force_eV_per_A": 0.043}, "notes_on_the_results": {"warnings": ["The joined cell has rearranged, moving an atom of F in Ag₂F by 2.3 Å, and another search could end elsewhere.", "The crystals have begun to react or mix, and the values include that. These atoms have lost at least half of their shortest bonds to their own crystal, and are bonded to the other: 2 F of Ag₂F (from Ag to Ho)."]}, "run_times": ["structure search with the learned potential PET-MAD and D3 (150 atoms): 262 s on 16 vCPUs (Intel Xeon).", "r²SCAN+rVV10 relaxation of a slab in our DFT code, 3 runs (60 to 150 atoms): 116 to 509 s each on 16 vCPUs (Intel Xeon).", "r²SCAN+rVV10 single point of a slab in our DFT code (150 atoms): 415 s on 60 vCPUs (AMD EPYC).", "r²SCAN+rVV10 single point of a slab in our DFT code, 2 runs (60 to 90 atoms): 93 to 175 s each on 16 vCPUs (AMD EPYC, Intel Xeon)."]}